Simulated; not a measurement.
{"formula": "KTlSnF6", "space_group": "P-31c", "property": "orbital make-up of the electronic states", "method": {"name": "r²SCAN, with Löwdin's projections of the states", "program": "our DFT code", "known_error": "In our tests on 61 crystals, our DFT code and VASP agreed within 0.05 eV on a centre and 1 point on a share nine times in ten, but another choice of orbitals often changes a share by 10 to 60% of itself, and typically moves a centre by 0.1 eV, or by 0.3 for an early metal's d and 0.7 for a metal's p."}, "notes": ["Our DFT code projects the states on free atoms' orbitals, made orthogonal by Löwdin's method, and our own script averages over energy, so counts and shares are approximate.", "A shell's centre is the mean energy of the middle 80% of its filled states, over all its element's atoms, and its marks are the means around their 10% and 90% points. Its count includes its share of the bonds, so a formally empty shell has one too.", "What a shell has below the lowest energy that is counted, as in the 2s bands of N, O and F, is left out, so its count can be short.", "Energies are from the valence-band top, and states are counted down to −12 eV, or −17 for K 3p, Tl 6s and Sn 5s. A shell may have gaps between its marks, so its centre is a mean and needn't be a level. Weight in a distant band can pull a mark far out, and the centre too.", "The shares of the highest filled and the lowest empty state are means over any states that are degenerate with them. Those within 0.3 eV can differ, since a flatter band nearby can outweigh that state.", "The rest of the states lies in shells that aren't named, such as most elements' outer s, or in no orbital, as between the atoms. Most metals' empty p shells aren't projected on, so their neighbours' counts and shares take in part of that weight.", "These states are calculated without spin–orbit coupling, which would split Sn 5p and Tl 6p.", "The remaining notes are on the crystal's structure and ground state.", "Without spin–orbit coupling, the gap in r²SCAN of a halide of Tl or Pb is typically about 10% too narrow.", "With spin–orbit coupling a gap in r²SCAN is usually too narrow, so it needn't be nearer the real one than the gap without."], "values": {"filled_shells": {"K 3p": {"electrons_per_atom": 6.0, "centre_eV": -10.48, "lower_mark_eV": -10.5, "upper_mark_eV": -10.5}, "Tl 6s": {"electrons_per_atom": 1.9, "centre_eV": -1.38, "lower_mark_eV": -4.1, "upper_mark_eV": -0.1}, "Tl 6p": {"electrons_per_atom": 0.3, "centre_eV": -2.8, "lower_mark_eV": -4.5, "upper_mark_eV": -2.1}, "Sn 5s": {"electrons_per_atom": 0.5, "centre_eV": -6.29, "lower_mark_eV": -6.4, "upper_mark_eV": -6.2}, "Sn 5p": {"electrons_per_atom": 0.7, "centre_eV": -3.94, "lower_mark_eV": -4.3, "upper_mark_eV": -2.7}, "F 2p": {"electrons_per_atom": 5.6, "centre_eV": -2.49, "lower_mark_eV": -4.4, "upper_mark_eV": -1.7}}, "shares_within_0.3_eV_of_the_valence_band_top_percent": {"Tl 6s": 58, "F 2p": 38, "Sn 5p": 1, "the rest": 2}, "shares_within_0.3_eV_of_the_conduction_band_bottom_percent": {"Tl 6p": 56, "Sn 5s": 16, "F 2p": 12, "the rest": 15}, "shares_of_the_highest_filled_state_percent": {"Tl 6s": 58, "F 2p": 41, "the rest": 1}, "shares_of_the_lowest_empty_state_percent": {"Tl 6p": 61, "Sn 5s": 12, "F 2p": 11, "the rest": 17}}, "structure": {"cell": {"a": 6.466, "c": 9.577}, "sites": [["K", "2c", "1/3", "2/3", 0.25], ["Tl", "2b", 0, 0, 0], ["Sn", "2d", "2/3", "1/3", 0.25], ["F", "12i", 0.0779, 0.414, 0.635]], "relaxed_in": "r²SCAN", "starting_structure": "a calculated one from the Alexandria database"}, "ground_state": {"method": "r²SCAN", "program": "our DFT code", "energy_above_hull_meV_per_atom": 31, "magnetic_order": "none"}, "notes_on_the_results": {"notes": ["The highest energy at which K 3p holds most of the states is −10.46 eV, and the next band begins 2.00 eV above that."]}, "run_times": {"this_property": ["Our DFT code, r²SCAN single point with density of states (18 atoms, 75 k-points, 600-point k-mesh for the density of states): 23 s on 16 vCPUs (Intel Xeon)."]}}